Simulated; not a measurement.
{"step": "Si–H → bare Si + H in a nearby bond, in a cell of charge +1", "site": "a dangling bond on Si, backed by three Si", "place": "0.8 Å into the Si₀.₇₅Ge₀.₂₅ from interface 2, strained Si₀.₇₅Ge₀.₂₅(001) under SiO₂", "stack": "SiO₂ on strained Si₀.₇₅Ge₀.₂₅(001)", "series": ["H that leaves one passivated site, to end in a nearby bond (at H110, a dangling bond on Si, backed by three Si) in a stack of SiO₂ on strained Si₀.₇₅Ge₀.₂₅(001), by the charge", "the step X–H → bare X + H in a nearby bond, in a cell of charge +1 (X is the site's own atom), at the dangling bonds in a stack of SiO₂ on strained Si₀.₇₅Ge₀.₂₅(001)"], "model": "The clean cell has 208 atoms and is 10.9 × 10.9 Å in the plane. It repeats 18 Å of Si₀.₇₅Ge₀.₂₅ and 12 Å of amorphous SiO₂, with no vacuum. In the plane the Si₀.₇₅Ge₀.₂₅ has r²SCAN's lattice constant of Si (a = 5.444 Å). The alloy is ordered, but its atoms that bond to the film's anions are all Si, and so are those that bear H. Its band edges are those of a 16-atom cell of another order, which in r²SCAN lay within 0.06 eV (about 10% of the gap) of the mean of six random 64-atom ones. The film is one small, fully bonded network of about 2.2 g/cm³, which stands in for the glass. The channel's atoms with one, two and three bonds to O number 2, 5 and 2 at interface 1, and 2, 5 and 0 at interface 2. The cell has the bonds of a model of SiO₂ on Si(001). That is one of 48 networks that were annealed by switching bonds under a model of springs, with six H atoms on chosen sorts of site. The learned potential PET-MAD relaxed the lowest, and r²SCAN chose among eight for a low energy, a clean gap, a small field in the channel and a usual density. The cell was aged until 47 anneals and pushes with PET-MAD proposed nothing that r²SCAN put 0.01 eV lower. r²SCAN then relaxed its atoms and its period. A real interface has many local structures, and this is only one. The disorder of so small a cell leaves a built-in field of about 0.5 V/nm in the film, in HSE06, which shifts its levels with depth. The alloy's order has two planes of pure Si and two of half Ge in turn, which a trend with depth will follow. The three planes beside interface 2 have no Ge.", "method": "Plane-wave PAW DFT in our DFT code, with waves that fade out about a cutoff of 510 eV and end at 561, the one k-point (¼, ¼, ¼) and 0.01 eV of Gaussian smearing. A model of springs sketched routes for this step, with its possible partners and the sides from which they meet. A learned potential followed those, and proposed 4 routes. The meta-GGA r²SCAN took a single point at each one's top, and relaxed the ends of each, with all atoms free in a fixed lattice. It ran a climbing-image nudged elastic band of five inner images on 3 of them, and the one with about the lowest top is given, with a preference for the named bonds and for low ends. The screened hybrid HSE06 then relaxed that route's ends and band again. The values in the double range-separated hybrid HISS are single points on HSE06's structures. A charge's periodic images are removed by this study's own solution of Komsa and Pasquarello's model for layered dielectrics. A band edge is the bulk's in the same functional, lined up by the potential in its layer. Every functional's start, top and end were solved with a search for lower electronic states. This is one step at one site of one model, and another mechanism can be lower. The energies have no vibrations, tunnelling or temperature.", "known_errors": "Against 10 measured activation energies of H₂'s reaction with dangling bonds and of the H's loss, with zero-point terms, HSE06 was 0.35 eV off on average (16% of their size). That missed our marks, but beat predicting no change between like cases. The others' mean misses were: HISS 0.36 eV (17%), r²SCAN 0.39 eV (18%). At the Si and Ge of a channel, its barriers counted from H₂ in the gas were on average 0.33 eV too low (21%), and its energies to free an H atom 0.48 eV too high (18%). Some of the measured barriers count from H₂ dissolved in the oxide, which could move that first error by 0.1 eV (6%) either way. Those are all in Si, SiGe, SiC or SiO₂, and no other material's, passivant's or step's energy was checked. In 162 cases drawn at random, a wider search from another seed found a top over 0.1 eV lower in r²SCAN for 11, by up to 1.05 eV (65% of its barrier). In 124 cases, VASP's r²SCAN barrier on the same structures differed by 0.01 eV on average (0.9%).", "notes": ["In r²SCAN another route's end, with the products placed otherwise, lies 0.08 eV under this one's, so the barrier from there is that much higher.", "In HSE06, HISS and r²SCAN the start has a hole in the stack's own bands, or on atoms further from the site. Its energy then may depend on this thin cell, so no barrier or reaction energy uses it."], "conventions": "The reaction energy is the end's less the start's. Each is this route's own local minimum, with the reactants or the products side by side, and their lowest form can lie well under it. Atoms keep their numbers in the clean stack, but for added ones and the site's own H, which follow those, and z runs across the layers. Each near atom is given in one periodic image, so a bond may cross the cell's edge. An IAO charge is an atom's charge in our DFT code's intrinsic atomic orbitals. This thin cell's gap is wider than the bulk's, so it can hold a carrier on atoms that it would leave in a thick layer.", "bonds_in_HSE06": {"broken": ["Si6–Si16", "Si7–H209"], "formed": ["Si6–H209", "Si16–H209"]}, "reverse_barrier_eV": {"HSE06": 0.64, "HISS": 0.78, "r²SCAN": 0.59}, "eV over the neutral passivated site alone and a hole at the valence edge of Si₀.₇₅Ge₀.₂₅": {"top": {"HSE06": 2.5, "HISS": 2.55, "r²SCAN": 2.58}, "end": {"HSE06": 1.86, "HISS": 1.77, "r²SCAN": 1.99}}, "paths": {"HSE06": {"distance_along_it_angstrom": [0.0, 0.67, 1.37, 2.07, 2.71, 3.48, 4.26], "uncorrected_energy_eV": [0.0, 0.14, 0.69, 1.58, 2.16, 1.64, 1.52], "lengths_angstrom": {"Si6–Si16": [2.37, 2.36, 2.38, 2.36, 2.53, 2.91, 3.11], "Si6–H209": [4.32, 3.78, 3.15, 2.73, 2.12, 1.63, 1.62], "Si7–H209": [1.48, 1.47, 1.48, 1.57, 2.12, 2.78, 3.04], "Si16–H209": [3.3, 3.03, 2.5, 1.87, 1.57, 1.6, 1.6]}}, "r²SCAN": {"distance_along_it_angstrom": [0.0, 0.6, 1.29, 2.02, 2.66, 3.43, 4.22], "uncorrected_energy_eV": [0.0, 0.1, 0.55, 1.53, 2.24, 1.77, 1.64], "lengths_angstrom": {"Si6–Si16": [2.37, 2.36, 2.38, 2.39, 2.52, 2.92, 3.12], "Si6–H209": [4.33, 3.88, 3.23, 2.69, 2.12, 1.64, 1.62], "Si7–H209": [1.48, 1.47, 1.48, 1.55, 2.13, 2.78, 3.06], "Si16–H209": [3.31, 3.09, 2.62, 1.93, 1.57, 1.61, 1.6]}}}, "hydrogen's_vibrations_in_r²SCAN": {"moving_atoms_with_all_others_held": ["H209"], "harmonic_modes_per_cm": {"start": [565, 659, 2211], "top": ["800i", 618, 1740], "end": [525, 827, 1929]}, "zero_point_energy_to_add_eV": {"barrier": {"H": -0.067, "D": -0.047}, "reverse_barrier": {"H": -0.057, "D": -0.041}, "reaction_energy": {"H": -0.01, "D": -0.007}}}, "rates": {"about": "Estimates as (kT/h) exp(−barrier/kT), with any zero-point term above, and with no entropy or tunnelling. They are for atoms that already lie as at that end, so the supply of a reactant isn't in them. A barrier under 0.15 eV has none, nor has a path with no top between its ends, or an end that is held or that lies over a dip. The isotope ratio is from the harmonic partition functions of the modes above. An error of 0.1 eV is a factor of 18 at 125 °C, and of 6 at 400 °C.", "reverse at 125 °C": {"log10_per_second": {"HSE06": 5.5, "HISS": 3.8, "r²SCAN": 6.2}, "spread_in_decades": 2.4, "rate_over_that_with_D_for_every_moving_H": 1.8}, "reverse at 400 °C": {"log10_per_second": {"HSE06": 8.8, "HISS": 7.7, "r²SCAN": 9.2}, "spread_in_decades": 1.5, "rate_over_that_with_D_for_every_moving_H": 1.6}}, "electrons_in_HSE06": {"gap of Si₀.₇₅Ge₀.₂₅, eV": 0.91, "start": {"iao_charges": {"H209": -0.06, "Si7": 0.11, "Si6": 1.08, "Si16": -0.1}, "hirshfeld_spins": {"Ge25": 0.02, "Si22": 0.02, "Ge31": 0.02, "Ge33": 0.02}}, "top": {"iao_charges": {"H209": 0.04, "Si7": 0.04, "Si6": 1.13, "Si16": 0.01}, "hirshfeld_spins": {"Si7": 0.51}, "localised orbitals over the valence edge of Si₀.₇₅Ge₀.₂₅": [{"eV": 0.2, "spin": "down", "filling": 0.0, "largest_shares": {"Si7": 0.27, "Si16": 0.08, "H209": 0.06, "Si6": 0.06}}]}, "end": {"iao_charges": {"H209": -0.17, "Si7": 0.0, "Si6": 1.29, "Si16": 0.2}, "hirshfeld_spins": {"Si7": 0.55}, "localised orbitals over the valence edge of Si₀.₇₅Ge₀.₂₅": [{"eV": -1.2, "spin": "up", "filling": 1.0, "largest_shares": {"Si7": 0.19}}, {"eV": 0.24, "spin": "down", "filling": 0.0, "largest_shares": {"Si7": 0.35, "Si16": 0.08, "Si8": 0.06}}]}}, "ends_in_HSE06": {"start": [{"atom": "H209", "bonds_angstrom": {"Si7": 1.478}}, {"atom": "Si7", "bonds_angstrom": {"H209": 1.478, "Si15": 2.362, "Si16": 2.375, "Si8": 2.419}, "bond_angles_degrees": [103.8, 107.8, 108.0, 108.1, 113.0, 115.8]}, {"atom": "Si6", "bonds_angstrom": {"O156": 1.623, "O184": 1.648, "Si9": 2.327, "Si16": 2.367}, "bond_angles_degrees": [102.6, 108.0, 108.7, 110.0, 113.5, 113.8]}, {"atom": "Si16", "bonds_angstrom": {"Si24": 2.344, "Si6": 2.367, "Si21": 2.374, "Si7": 2.375}, "bond_angles_degrees": [95.1, 97.1, 107.1, 114.2, 120.1, 123.5]}], "end": [{"atom": "H209", "bonds_angstrom": {"Si16": 1.602, "Si6": 1.616}, "bond_angles_degrees": [150.1]}, {"atom": "Si7", "bonds_angstrom": {"Si16": 2.323, "Si15": 2.335, "Si8": 2.415}, "bond_angles_degrees": [101.7, 108.2, 111.7]}, {"atom": "Si6", "bonds_angstrom": {"O156": 1.598, "O184": 1.609, "H209": 1.616, "Si9": 2.281}, "bond_angles_degrees": [94.7, 103.8, 111.0, 111.5, 115.3, 117.8]}, {"atom": "Si16", "bonds_angstrom": {"H209": 1.602, "Si24": 2.318, "Si7": 2.323, "Si21": 2.36}, "bond_angles_degrees": [100.0, 100.0, 102.5, 104.4, 114.3, 131.6]}]}, "near_atoms_in_HSE06_angstrom": {"start": {"H209": [-1.11, 1.63, -1.28], "Si16": [0.04, 0.02, 1.36], "Si6": [1.16, -1.72, 0.22], "Si7": [-0.82, 1.88, 0.15], "O156": [2.1, -1.2, -0.99], "O184": [0.04, -2.79, -0.34], "O186": [-1.22, -0.3, -2.81], "O175": [-3.05, -0.3, -0.93], "O146": [1.36, 0.36, -2.92], "Si139": [2.65, -0.14, -2.08], "Si24": [1.42, 1.31, 2.75], "Si21": [-1.29, -1.35, 2.77], "Si116": [0.15, -0.47, -3.64], "Si8": [0.86, 3.61, 0.12], "Si128": [-2.8, -0.22, -2.54], "O160": [3.46, 1.05, -1.34], "Si5": [-1.04, -3.94, 0.14], "Si15": [-2.7, 2.7, 1.33], "Si9": [2.66, -2.9, 1.56], "O185": [1.1, 4.08, -1.45], "O167": [-3.43, 1.17, -3.09], "Si32": [0.01, 2.69, 4.09], "Ge31": [-2.75, -0.05, 4.13], "Si23": [-1.43, 4.05, 2.78], "Si22": [1.33, -4.22, 2.89], "H111": [4.44, -3.29, -0.89], "Si1": [3.89, -4.23, 0.08], "O170": [-1.91, 4.51, -3.21]}, "top, those over 0.1 Å from the start": {"H209": [0.0, 0.0, 0.0], "Si16": [-0.01, 0.04, 1.57], "Si7": [-0.81, 1.94, 0.3], "O186": [-1.18, -0.23, -2.74], "Si24": [1.5, 1.36, 2.78], "Si21": [-1.35, -1.45, 2.82]}, "end, those over 0.1 Å from the start": {"H209": [0.76, -0.61, 0.58], "Si16": [-0.14, 0.23, 1.6], "Si6": [1.35, -2.02, 0.06], "O156": [2.19, -1.38, -1.14], "Si24": [1.45, 1.37, 2.84], "Si9": [2.72, -2.97, 1.61]}}, "other_routes_in_r²SCAN": ["Its top lies 0.03 eV over the given one's.", "Its top lies 0.05 eV over the given one's."], "run_times": ["r²SCAN relaxation in our DFT code (208 atoms): 37 s on 16 vCPUs (AMD EPYC).", "r²SCAN single point with a search for lower states in our DFT code (208 atoms): 97 s on 16 vCPUs (AMD EPYC).", "sketches of the reaction's routes from a model of springs: 3 s on 2 vCPUs (AMD EPYC).", "searches for saddles and their ends with a learned potential, and not DFT (208 atoms): 20 s on one shared H100.", "r²SCAN single point in our DFT code, 4 runs (208 atoms): 52 to 591 s each on 16 vCPUs (AMD EPYC, Intel Xeon).", "r²SCAN relaxation of a reaction's end in our DFT code, 8 runs (208 atoms): 83 to 641 s each on 16 vCPUs (AMD EPYC, Intel Xeon).", "r²SCAN elastic band in our DFT code, 3 runs (208 atoms): 2,289 to 3,524 s each on 16 vCPUs (Intel Xeon 6975P-C).", "r²SCAN single point with a search for lower states in our DFT code, 3 runs (208 atoms): 12 s each on one H100.", "HSE06 relaxation in our DFT code (208 atoms): 221 s on 16 vCPUs (AMD EPYC).", "HSE06 single point with a search for lower states in our DFT code (208 atoms): 34 s on one H100.", "HSE06 relaxation of a reaction's end in our DFT code, 2 runs (208 atoms): 614 to 653 s each on 16 vCPUs (Intel Xeon, Intel Xeon 6975P-C).", "HSE06 elastic band in our DFT code (208 atoms): 4,924 s on 32 vCPUs (Intel Xeon).", "HSE06 single point with a search for lower states in our DFT code, 3 runs (208 atoms): 456 to 910 s each on 32 vCPUs (AMD EPYC, Intel Xeon).", "HISS single point with a search for lower states in our DFT code, 3 runs (208 atoms): 436 to 1,120 s each on 32 vCPUs (AMD EPYC, Intel Xeon).", "HISS single point with a search for lower states in our DFT code (208 atoms): 58 s on one H200.", "r²SCAN displacements of hydrogen in our DFT code, 3 runs (208 atoms): 241 to 720 s each on 16 vCPUs (AMD EPYC 9R45, Intel Xeon 6975P-C)."]}